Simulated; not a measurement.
{"formula": "Na3PaPu2Se6", "space_group": "C2/m", "property": "band gap", "method": {"name": "HSE06, without phonons or spin–orbit coupling", "program": "The DFT code, with its own PAW data", "known_error": "We have no test on such magnets, and in our tests on four magnetic dioxides of actinides HSE06 missed the measured gap by 0.3 eV on average."}, "notes": ["HSE06 with spin–orbit coupling isn't set up here for magnets.", "Spin–orbit coupling, which is left out, splits a partly filled f shell, and may change this gap markedly.", "The remaining notes are on the crystal's structure and ground state.", "Few compounds of Pa have been made, so a missing competing phase is likelier than usual.", "A partly filled 5f shell has several states in r²SCAN, and a calculation can end in one that is up to 0.1 eV per atom above the lowest, with another gap and another ranking of the magnetic orders.", "The ground state's moments on protactinium and plutonium are the spins alone, without the orbital moments that spin–orbit coupling brings. The real moments on protactinium and plutonium, and their order, may be quite different, or they may vanish.", "r²SCAN puts the filled 5f levels of protactinium and plutonium too high and the empty ones too low, which can close a gap, and then makes its magnetic order unreliable.", "r²SCAN+rVV10 can give a metal moments that are too large, or that the real one lacks, and can choose the wrong order."], "caution": "The crystal's structure or ground state is in some doubt; see the notes after the results.", "values": {"band_gap_eV": 0.42, "gap_type": null, "least_direct_gap_eV": null, "band_gap_with_spin_orbit_eV": null}, "structure": {"cell": {"a": 7.297, "b": 12.716, "c": 7.267, "beta": 109.76}, "sites": [["Na", "2a", 0, 0, 0], ["Na", "4g", 0, 0.3316, 0], ["Pa", "2d", 0, 0.5, 0.5], ["Pu", "4h", 0, 0.1666, 0.5], ["Se", "4i", 0.2527, 0, 0.7367], ["Se", "8j", 0.2417, 0.3375, 0.739]], "relaxed_in": "r²SCAN+rVV10", "starting_structure": "a calculated one from the Alexandria database"}, "ground_state": {"method": "r²SCAN+rVV10", "program": "dft", "energy_above_hull_meV_per_atom": 2, "band_gap_eV": 0.0, "band_gap_with_spin_orbit_eV": 0.0, "magnetic_order": "ferromagnetic", "kind_of_order_is_decided_in_this_method": false}, "notes_on_the_results": {"notes": ["By itself the majority spin has a gap of 0.42 eV, and the minority spin one of 3.40.", "The band edges were sought over the whole zone, but the least direct gap wasn't.", "HSE06's state is the lowest that the DFT code found in a search among other orbitals, spin states and valences, in the ground state's cell and magnetic order.", "It lies 6.1 meV per atom below the state that HSE06 reaches without a search, which has no gap.", "Atoms of Pu whose moments are alike in size in r²SCAN+rVV10, at about 5.08 μB, have from 4.98 to 5.48 μB in it.", "Its electrons have less symmetry than the structure, which wasn't relaxed in that state.", "A distortion would probably widen the gap.", "The search can miss a lower state, and doesn't try orders of the charges or orbitals that need a larger cell.", "The gap is from a k-mesh of 60 points, and changes by under 1% on one of 168.", "The remaining notes are on the crystal's structure and ground state.", "The magnetic order is undecided, since the lowest states are too close to rank with confidence."]}, "run_times": {"this_property": ["HSE06 single point (12 atoms, 60 k-points, spin-polarised): 2.2 min on 16 vCPUs (Intel Xeon).", "HSE06 search for a lower state of the electrons (12 atoms, 60 k-points, spin-polarised): 33 min on 16 vCPUs (Intel Xeon).", "HSE06 single point with a search for the band edges (12 atoms, 60 k-points, spin-polarised): 86 s on 16 vCPUs (Intel Xeon).", "HSE06 single point with a search for the band edges, on a denser k-mesh (12 atoms, 168 k-points, spin-polarised): 4.2 min on 16 vCPUs (Intel Xeon).", "Together these used 11 vCPU-hours."]}}